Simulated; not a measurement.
{"material": "monolayer PtS₂ on NbS₂", "family": "contacts to monolayer semiconductors", "design": {"channel": "PtS2", "contact": "NbS2", "face": null}, "system": "monolayer PtS₂ on NbS₂", "channel": "PtS₂", "contact": "NbS₂", "contact_structure": "2H", "contact_face": "(0001)", "method": "One unstrained sheet on a slab of the contact, relaxed in r²SCAN+rVV10 by our DFT code, with 0.1 eV of Gaussian smearing, from a structure that the learned potential PET-MAD had chosen and relaxed. The free sheet's HSE06 band edges, with spin–orbit shifts from r²SCAN in VASP, are placed by the electrostatic potential at the sheet's innermost atoms. The values are the cells' weighted mean.", "check_against_measurements": {"summary": "Against published spectra of 18 monolayers on clean conductors (such as those of Bruix et al.), hole barriers were 0.20 eV off (root mean square, and 0.64 at worst), and the change from one channel to another 0.13 eV off, while three monolayer transistors' electron barriers (Xing et al. and Liu et al.) were 0.16 to 0.63 eV under the calculated ones. The change from one contact to another is much less sure: in those spectra it was 0.23 eV off, no better than predicting no change (0.20), and in devices, mostly of thicker flakes that were calculated as one sheet, it was 0.34 eV off against 0.42, a gain that rests on one laboratory's series, with only 5 of 14 large calculated changes measured at half their size or more. One more measured contact gave no result, as its relaxation didn't settle. A later comparison, with one spectrum each of MoSSe, WSSe, PtTe₂, phosphorene, arsenene and PbI₂ (such as that of Sakano et al.), was worse: their hole barriers were 0.38 eV off (0.73 for phosphorene), and a change of channel 0.41 eV, against 0.73 for predicting none. Beyond those, only the dichalcogenides of Mo and W, PtSe₂, InSe and GaSe were compared. The other properties, the metallic compounds and most of the other contacts weren't.", "properties": {"electron barrier": {"bar": "missed, with an error of 0.23 eV in a change of contact in spectra, against 0.20 for predicting no change, though it met the bar in devices and, over all the spectra, for a change of channel", "least_change_taken_as_resolved": "0.45 eV"}, "hole barrier": {"bar": "missed, with an error of 0.23 eV in a change of contact in spectra, against 0.20 for predicting no change, though it met the bar in devices and, over all the spectra, for a change of channel", "least_change_taken_as_resolved": "0.45 eV"}}, "failed": {"a barrier's change between two contacts, against spectra": "an error in a change of 0.23 eV, against a bar of 0.40 and 0.20 for predicting no change, though it beat that against devices"}}, "limits": "This is an ideal, clean and static contact to an undoped sheet, unlike a metal that is evaporated straight onto one. The free sheet's edges are moved rigidly, which leaves out the contact's screening of the gap and the mixing of their states. Barriers read from transistors can be far lower. Only pure Fe, Co and Ni have spin, and no charge density wave is looked for, though a contact's free top layer can relax into one. The sheet can shift one thin slab's work function by up to about 0.3 eV.", "definitions": "The electron barrier is the sheet's conduction edge less the Fermi level, and the hole barrier the Fermi level less its valence edge. The spacing is between the two facing planes of atoms. The work of separation parts the two without letting either relax.", "free_sheet": {"structure": "1T", "lattice_A": [3.523, 3.523], "ionisation_energy_eV": 6.964, "electron_affinity_eV": 4.313}, "values": {"electron_barrier_eV": 1.749, "hole_barrier_eV": 0.901, "work_function_of_slab_underside_eV": 6.307, "vacuum_level_change_on_adding_sheet_eV": -0.24, "rigid_work_of_separation_J_per_m2": 0.28, "spacing_between_outer_planes_A": 3.231}, "cells": [{"contact_thickness": "2 layers", "contact_strains": [0.0037, 0.0037], "area_A2": 204.26, "weight": 1, "values": {"electron_barrier_eV": 1.749, "hole_barrier_eV": 0.901, "work_function_of_slab_underside_eV": 6.307, "vacuum_level_change_on_adding_sheet_eV": -0.24, "rigid_work_of_separation_J_per_m2": 0.28, "spacing_between_outer_planes_A": 3.231}, "largest_force_eV_per_A": 0.023, "structure_from_learned_potential": {"cell_A": [[-1.762, -15.256, 0.0], [12.331, -9.154, 0.0], [0.0, 0.0, 28.865]], "symbols": ["Pt", "S", "S", "Pt", "S", "S", "Pt", "S", "S", "Pt", "S", "S", "Pt", "S", "S", "Pt", "S", "S", "Pt", "S", "S", "Pt", "S", "S", "Pt", "S", "S", "Pt", "S", "S", "Pt", "S", "S", "Pt", "S", "S", "Pt", "S", "S", "Pt", "S", "S", "Pt", "S", "S", "Pt", "S", "S", "Pt", "S", "S", "Pt", "S", "S", "Pt", "S", "S", "S", "S", "S", "S", "S", "S", "S", "S", "S", "S", "S", "S", "S", "S", "S", "S", "S", "S", "S", "S", "S", "Nb", "Nb", "Nb", "Nb", "Nb", "Nb", "Nb", "Nb", "Nb", "Nb", "Nb", "Nb", "Nb", "Nb", "Nb", "Nb", "Nb", "Nb", "Nb", "Nb", "Nb", "S", "S", "S", "S", "S", "S", "S", "S", "S", "S", "S", "S", "S", "S", "S", "S", "S", "S", "S", "S", "S", "S", "S", "S", "S", "S", "S", "S", "S", "S", "S", "S", "S", "S", "S", "S", "S", "S", "S", "S", "S", "S", "Nb", "Nb", "Nb", "Nb", "Nb", "Nb", "Nb", "Nb", "Nb", "Nb", "Nb", "Nb", "Nb", "Nb", "Nb", "Nb", "Nb", "Nb", "Nb", "Nb", "Nb", "S", "S", "S", "S", "S", "S", "S", "S", "S", "S", "S", "S", "S", "S", "S", "S", "S", "S", "S", "S", "S"], "positions_A": [[3.659, -19.089, 20.603], [3.664, -17.056, 21.858], [5.432, -18.075, 19.36], [1.896, -16.042, 20.614], [1.902, -14.003, 21.862], [3.647, -15.028, 19.376], [0.139, -12.987, 20.614], [0.134, -10.946, 21.858], [1.893, -11.968, 19.351], [8.945, -22.142, 20.599], [8.946, -20.11, 21.858], [10.719, -21.126, 19.376], [7.182, -19.091, 20.613], [7.187, -17.046, 21.849], [8.929, -18.084, 19.354], [5.422, -16.037, 20.601], [5.413, -14.003, 21.859], [7.179, -15.002, 19.352], [3.657, -12.987, 20.599], [3.659, -10.953, 21.85], [5.428, -11.969, 19.356], [1.897, -9.937, 20.603], [1.901, -7.905, 21.864], [3.662, -8.929, 19.365], [0.137, -6.885, 20.615], [0.138, -4.842, 21.858], [1.892, -5.873, 19.354], [10.703, -19.089, 20.602], [10.695, -17.053, 21.852], [12.465, -18.059, 19.359], [8.944, -16.039, 20.587], [8.948, -14.011, 21.851], [10.725, -15.028, 19.356], [7.181, -12.987, 20.615], [7.186, -10.947, 21.864], [8.933, -11.979, 19.361], [5.424, -9.936, 20.606], [5.419, -7.899, 21.858], [7.187, -8.909, 19.362], [3.657, -6.888, 20.602], [3.656, -4.849, 21.847], [5.412, -5.863, 19.362], [1.898, -3.832, 20.597], [1.894, -1.804, 21.863], [3.663, -2.814, 19.352], [0.134, -0.779, 20.615], [0.133, 1.259, 21.864], [1.897, 0.235, 19.362], [10.706, -12.989, 20.6], [10.699, -10.955, 21.856], [12.465, -11.952, 19.372], [8.944, -9.936, 20.6], [8.944, -7.899, 21.848], [10.708, -8.922, 19.352], [7.18, -6.881, 20.605], [7.177, -4.849, 21.865], [8.94, -5.863, 19.355], [-0.008, -0.001, 16.199], [0.242, -3.358, 16.174], [0.487, -6.686, 16.203], [3.265, -4.793, 16.203], [0.751, -10.042, 16.193], [3.51, -8.118, 16.18], [6.298, -6.257, 16.186], [0.995, -13.37, 16.198], [3.759, -11.476, 16.2], [6.518, -9.601, 16.186], [9.3, -7.705, 16.2], [1.246, -16.705, 16.198], [4.028, -14.813, 16.168], [6.788, -12.936, 16.204], [9.564, -11.028, 16.188], [4.25, -18.161, 16.19], [7.033, -16.29, 16.199], [9.789, -14.374, 16.195], [7.29, -19.609, 16.2], [10.072, -17.721, 16.196], [10.293, -21.064, 16.167], [1.085, -1.594, 14.642], [1.338, -4.949, 14.639], [1.578, -8.281, 14.643], [4.359, -6.383, 14.638], [1.839, -11.628, 14.638], [4.598, -9.737, 14.639], [7.378, -7.851, 14.639], [2.083, -14.964, 14.639], [4.865, -13.065, 14.636], [7.624, -11.192, 14.644], [10.399, -9.293, 14.637], [2.334, -18.307, 14.639], [5.112, -16.425, 14.634], [7.872, -14.532, 14.646], [10.64, -12.639, 14.635], [5.363, -19.758, 14.644], [8.132, -17.872, 14.645], [10.898, -15.978, 14.646], [8.367, -21.214, 14.635], [-1.176, -10.164, 14.635], [-0.93, -13.518, 14.639], [-0.003, -0.002, 13.087], [0.247, -3.345, 13.086], [0.493, -6.687, 13.09], [3.265, -4.795, 13.087], [0.752, -10.027, 13.086], [3.513, -8.131, 13.088], [6.291, -6.249, 13.087], [0.998, -13.37, 13.087], [3.767, -11.478, 13.086], [6.533, -9.595, 13.088], [9.303, -7.703, 13.085], [1.25, -16.708, 13.088], [4.022, -14.818, 13.084], [6.793, -12.933, 13.089], [9.554, -11.039, 13.087], [4.268, -18.166, 13.087], [7.042, -16.278, 13.09], [9.802, -14.385, 13.09], [7.289, -19.61, 13.089], [10.062, -17.722, 13.09], [10.308, -21.068, 13.085], [0.168, -15.111, 10.107], [2.181, -3.196, 10.107], [2.433, -6.538, 10.107], [5.201, -4.65, 10.107], [2.684, -9.88, 10.107], [5.453, -7.991, 10.107], [8.221, -6.102, 10.107], [2.936, -13.222, 10.107], [5.704, -11.333, 10.107], [8.473, -9.444, 10.107], [9.479, -22.812, 10.107], [3.188, -16.564, 10.107], [5.956, -14.675, 10.107], [8.724, -12.786, 10.107], [11.493, -10.897, 10.107], [6.208, -18.017, 10.107], [8.976, -16.128, 10.107], [-0.587, -5.085, 10.107], [9.228, -19.47, 10.107], [-0.336, -8.427, 10.107], [-0.084, -11.769, 10.107], [1.09, -1.598, 8.56], [1.342, -4.94, 8.56], [1.594, -8.282, 8.56], [4.362, -6.393, 8.56], [1.846, -11.624, 8.56], [4.614, -9.735, 8.56], [7.382, -7.846, 8.56], [2.097, -14.966, 8.56], [4.866, -13.077, 8.56], [7.634, -11.188, 8.56], [10.402, -9.299, 8.56], [2.349, -18.308, 8.56], [5.117, -16.419, 8.56], [7.885, -14.53, 8.56], [10.654, -12.641, 8.56], [5.369, -19.76, 8.56], [8.137, -17.872, 8.56], [10.905, -15.983, 8.56], [8.389, -21.214, 8.56], [-1.174, -10.171, 8.56], [-0.923, -13.513, 8.56], [0.168, -15.111, 7.0], [2.181, -3.196, 7.0], [2.433, -6.538, 7.0], [5.201, -4.65, 7.0], [2.684, -9.88, 7.0], [5.453, -7.991, 7.0], [8.221, -6.102, 7.0], [2.936, -13.222, 7.0], [5.704, -11.333, 7.0], [8.473, -9.444, 7.0], [9.479, -22.812, 7.0], [3.188, -16.564, 7.0], [5.956, -14.675, 7.0], [8.724, -12.786, 7.0], [11.493, -10.897, 7.0], [6.208, -18.017, 7.0], [8.976, -16.128, 7.0], [-0.587, -5.085, 7.0], [9.228, -19.47, 7.0], [-0.336, -8.427, 7.0], [-0.084, -11.769, 7.0]]}, "structure_after_dft": {"cell_A": [[-1.762, -15.256, 0.0], [12.331, -9.154, 0.0], [0.0, 0.0, 28.865]], "symbols": ["Pt", "S", "S", "Pt", "S", "S", "Pt", "S", "S", "Pt", "S", "S", "Pt", "S", "S", "Pt", "S", "S", "Pt", "S", "S", "Pt", "S", "S", "Pt", "S", "S", "Pt", "S", "S", "Pt", "S", "S", "Pt", "S", "S", "Pt", "S", "S", "Pt", "S", "S", "Pt", "S", "S", "Pt", "S", "S", "Pt", "S", "S", "Pt", "S", "S", "Pt", "S", "S", "S", "S", "S", "S", "S", "S", "S", "S", "S", "S", "S", "S", "S", "S", "S", "S", "S", "S", "S", "S", "S", "Nb", "Nb", "Nb", "Nb", "Nb", "Nb", "Nb", "Nb", "Nb", "Nb", "Nb", "Nb", "Nb", "Nb", "Nb", "Nb", "Nb", "Nb", "Nb", "Nb", "Nb", "S", "S", "S", "S", "S", "S", "S", "S", "S", "S", "S", "S", "S", "S", "S", "S", "S", "S", "S", "S", "S", "S", "S", "S", "S", "S", "S", "S", "S", "S", "S", "S", "S", "S", "S", "S", "S", "S", "S", "S", "S", "S", "Nb", "Nb", "Nb", "Nb", "Nb", "Nb", "Nb", "Nb", "Nb", "Nb", "Nb", "Nb", "Nb", "Nb", "Nb", "Nb", "Nb", "Nb", "Nb", "Nb", "Nb", "S", "S", "S", "S", "S", "S", "S", "S", "S", "S", "S", "S", "S", "S", "S", "S", "S", "S", "S", "S", "S"], "positions_A": [[3.657, -19.09, 20.62], [3.66, -17.057, 21.868], [5.429, -18.077, 19.377], [1.893, -16.043, 20.624], [1.899, -14.007, 21.87], [3.648, -15.028, 19.387], [0.137, -12.989, 20.624], [0.132, -10.952, 21.867], [1.893, -11.97, 19.369], [8.942, -22.144, 20.616], [8.945, -20.113, 21.869], [10.712, -21.128, 19.388], [7.18, -19.093, 20.627], [7.183, -17.053, 21.864], [8.931, -18.082, 19.373], [5.42, -16.039, 20.618], [5.412, -14.007, 21.869], [7.178, -15.011, 19.372], [3.656, -12.988, 20.616], [3.657, -10.955, 21.863], [5.423, -11.971, 19.373], [1.894, -9.938, 20.618], [1.898, -7.907, 21.873], [3.659, -8.929, 19.381], [0.135, -6.885, 20.628], [0.135, -4.846, 21.868], [1.893, -5.873, 19.373], [10.702, -19.09, 20.618], [10.697, -17.056, 21.865], [12.462, -18.064, 19.376], [8.941, -16.04, 20.61], [8.944, -14.012, 21.865], [10.716, -15.029, 19.374], [7.178, -12.989, 20.627], [7.183, -10.951, 21.872], [8.932, -11.98, 19.377], [5.421, -9.938, 20.62], [5.417, -7.903, 21.868], [7.184, -8.913, 19.379], [3.655, -6.888, 20.619], [3.656, -4.852, 21.862], [5.412, -5.866, 19.379], [1.896, -3.834, 20.615], [1.892, -1.805, 21.871], [3.66, -2.818, 19.371], [0.132, -0.78, 20.626], [0.133, 1.255, 21.871], [1.895, 0.232, 19.376], [10.703, -12.99, 20.617], [10.7, -10.957, 21.867], [12.463, -11.96, 19.386], [8.942, -9.938, 20.616], [8.942, -7.904, 21.862], [10.704, -8.923, 19.37], [7.179, -6.884, 20.621], [7.176, -4.852, 21.874], [8.939, -5.868, 19.374], [-0.006, -0.007, 16.154], [0.249, -3.354, 16.126], [0.493, -6.687, 16.156], [3.269, -4.795, 16.157], [0.757, -10.039, 16.149], [3.519, -8.127, 16.131], [6.296, -6.259, 16.139], [0.999, -13.366, 16.152], [3.765, -11.481, 16.155], [6.527, -9.596, 16.136], [9.306, -7.707, 16.156], [1.257, -16.709, 16.152], [4.028, -14.818, 16.12], [6.794, -12.938, 16.157], [9.564, -11.033, 16.144], [4.26, -18.166, 16.145], [7.041, -16.283, 16.151], [9.802, -14.382, 16.146], [7.295, -19.61, 16.153], [10.068, -17.727, 16.148], [10.303, -21.069, 16.119], [1.09, -1.594, 14.597], [1.345, -4.949, 14.594], [1.581, -8.286, 14.599], [4.356, -6.385, 14.591], [1.844, -11.626, 14.592], [4.603, -9.747, 14.591], [7.386, -7.847, 14.591], [2.082, -14.968, 14.595], [4.866, -13.066, 14.593], [7.626, -11.195, 14.6], [10.398, -9.294, 14.593], [2.339, -18.314, 14.594], [5.118, -16.428, 14.593], [7.878, -14.532, 14.598], [10.642, -12.644, 14.593], [5.365, -19.762, 14.599], [8.131, -17.872, 14.597], [10.901, -15.986, 14.598], [8.369, -21.222, 14.592], [-1.173, -10.164, 14.593], [-0.925, -13.524, 14.595], [-0.005, -0.006, 13.044], [0.248, -3.345, 13.047], [0.495, -6.687, 13.048], [3.265, -4.795, 13.04], [0.754, -10.029, 13.043], [3.516, -8.135, 13.047], [6.291, -6.251, 13.045], [1.0, -13.367, 13.044], [3.768, -11.484, 13.039], [6.536, -9.594, 13.046], [9.308, -7.705, 13.038], [1.256, -16.712, 13.045], [4.022, -14.821, 13.047], [6.795, -12.935, 13.046], [9.556, -11.04, 13.046], [4.27, -18.168, 13.046], [7.043, -16.275, 13.045], [9.808, -14.389, 13.046], [7.292, -19.612, 13.048], [10.06, -17.727, 13.046], [10.311, -21.07, 13.047], [0.168, -15.111, 10.12], [2.181, -3.196, 10.12], [2.433, -6.538, 10.12], [5.201, -4.65, 10.12], [2.684, -9.88, 10.12], [5.453, -7.991, 10.12], [8.221, -6.102, 10.12], [2.936, -13.222, 10.12], [5.704, -11.333, 10.12], [8.473, -9.444, 10.12], [9.479, -22.812, 10.12], [3.188, -16.564, 10.12], [5.956, -14.675, 10.12], [8.724, -12.786, 10.12], [11.493, -10.897, 10.12], [6.208, -18.017, 10.12], [8.976, -16.128, 10.12], [-0.587, -5.085, 10.12], [9.228, -19.47, 10.12], [-0.336, -8.427, 10.12], [-0.084, -11.769, 10.12], [1.09, -1.598, 8.577], [1.342, -4.94, 8.577], [1.594, -8.282, 8.577], [4.362, -6.393, 8.577], [1.846, -11.624, 8.577], [4.614, -9.735, 8.577], [7.382, -7.846, 8.577], [2.097, -14.966, 8.577], [4.866, -13.077, 8.577], [7.634, -11.188, 8.577], [10.402, -9.299, 8.577], [2.349, -18.308, 8.577], [5.117, -16.419, 8.577], [7.885, -14.53, 8.577], [10.654, -12.641, 8.577], [5.369, -19.76, 8.577], [8.137, -17.872, 8.577], [10.905, -15.983, 8.577], [8.389, -21.214, 8.577], [-1.174, -10.171, 8.577], [-0.923, -13.513, 8.577], [0.168, -15.111, 7.02], [2.181, -3.196, 7.02], [2.433, -6.538, 7.02], [5.201, -4.65, 7.02], [2.684, -9.88, 7.02], [5.453, -7.991, 7.02], [8.221, -6.102, 7.02], [2.936, -13.222, 7.02], [5.704, -11.333, 7.02], [8.473, -9.444, 7.02], [9.479, -22.812, 7.02], [3.188, -16.564, 7.02], [5.956, -14.675, 7.02], [8.724, -12.786, 7.02], [11.493, -10.897, 7.02], [6.208, -18.017, 7.02], [8.976, -16.128, 7.02], [-0.587, -5.085, 7.02], [9.228, -19.47, 7.02], [-0.336, -8.427, 7.02], [-0.084, -11.769, 7.02]]}}], "run_times": ["starting structure from the learned potential PET-MAD (183 atoms): 45 s on 16 vCPUs (AMD EPYC).", "r²SCAN+rVV10 relaxation in our DFT code (183 atoms): 1,394 s on 60 vCPUs (Intel Xeon).", "r²SCAN+rVV10 single point in our DFT code (183 atoms): 311 s on 60 vCPUs (Intel Xeon).", "r²SCAN+rVV10 single points on the whole and its two parts in our DFT code (183 atoms): 477 s on 60 vCPUs (Intel Xeon)."]}